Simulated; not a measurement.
{"fragment": "SiCl3", "formula": "SiCl3", "covered_by": "Ni*, 18 in the cell, or 15.6 a nm²", "face": "NiSi₂(111)", "about": "Part of a network of reactions for the thermal atomic layer deposition of NiSi2 on itself. The slab was cut from the crystal at rev-vdW-DF2's lattice (a = 5.437 Å), and is 10.9 Å thick, with its lowest 50% of atoms held and Si outermost. In rev-vdW-DF2 it had the lowest surface energy of 18 endings of 9 low-index faces that aren't polar, each in its smallest cell, at chemical potentials midway between those of the film's equilibria with its two neighbouring solids. In rev-vdW-DF2's tests of this slab with Cl, CO and an adatom, a finer k-mesh than the energies' moved an energy of adsorption by up to 0.02 eV (2.5%), a wider cell (where the site was the same) by 0.009 eV (1.1%), and more held layers by 0.01 eV (1.2%), where the percentages are of those energies' mean size.", "method": "Plane-wave PAW DFT in our DFT code. rev-vdW-DF2 made the structures and vibrations, from starts that learned potentials proposed, and r²SCAN+rVV10, optB88-vdW and RPBE are single points on those structures. optB88-vdW is close kin to rev-vdW-DF2, so their agreement shows little. RPBE has no dispersion, so it binds large fragments too weakly, to the slab and to each other. A star marks what is adsorbed. Energies are electronic, with no zero-point energy unless they say so. PET-MAD ran with D3 dispersion. The slab is Ni36Si72, with its lowest 54 atoms held, in a cell of 1.15 nm² by 30 Å, with a dipole correction. Its k-mesh is 2×2 shifted for structures and 3×3 shifted for energies, which are extrapolated from a Gaussian smearing of 0.2 eV. Each energy had a search for lower electronic states. rev-vdW-DF2's also tested for a magnet, and the other methods have spin only where it found one. But r²SCAN+rVV10, which favours magnets, was tried with spin on this layer in any case. In a bond or a structure the slab's atoms are marked (s) and the layer's (l), and z is from the slab's highest atom under the layer alone. Atoms count as bonded within 1.22 times the sum of their covalent radii plus 0.1 Å, and hollows of different stacking aren't told apart. Wavenumbers are with the slab held still, so by the reduced mass the stretch of a bond to one of its atoms is too low, by up to about half where that atom is much the lighter. The layer is held still too, so the stretch of a heavy atom's bond to one of its light atoms can be several times too low. The layer serves as the surface. Its atoms stay near their places in the lowest arrangement found in which all touch the slab, and none of the slab's moves by over about 1.8 Å. Each energy is taken against that layer alone. Whatever the equation names is added to the whole layer. Whether such a layer would form, or last at a process's temperature, isn't tested here.", "the_layer_alone_in_rev-vdW-DF2": {"copies_by_their_bonds": {"Ni to 3 Ni and 4 Si": 9, "Ni to 1 Ni and 3 Si": 9}, "contacts_of_bonding_length_between_copies": {"Ni–Ni": 27}, "it_rebuilds_the_face": "It moves atoms of the slab by up to about 1.4 Å."}, "known_errors": ["Against 9 binding energies of H, O and small molecules on Ru, Rh and Ir, derived from measurements, the mean absolute error was 0.33 eV (29% of the mean size) in rev-vdW-DF2, 0.49 (43%) in r²SCAN+rVV10, 0.33 (29%) in optB88-vdW and 0.29 (25%) in RPBE. In rev-vdW-DF2, all of them were too strong. RPBE's error is mostly that of NH₃ and two alkanes, which it binds too weakly or not at all. In rev-vdW-DF2, 7 differences between them of over 0.2 eV (0.61 on average) were 25% off, and 100% had the right sign. So rev-vdW-DF2 missed our pass mark (0.2 eV and 25%, with differences under 50% off and 85% right in sign). Trends between faces are barely tested. No measured case had a halogen, a precursor or a large ligand, or was on Mo or a compound.", "That check is of clean faces. Among spectators only two values were checked, water's binding among O on Ru and CO's barrier to burning among O on Rh (with 0.44 of a layer, against the measured 0.5), and the mean absolute error was 0.18 eV (20% of the mean size) in rev-vdW-DF2, 0.33 (37%) in r²SCAN+rVV10, 0.18 (21%) in optB88-vdW and 0.27 (30%) in RPBE. These are too few for a pass.", "A lower arrangement may exist. A fragment that is no step's reactant has seldom had such a start.", "Of 161 random states and tops on covered faces, a search twice as long from another seed found one lower by over 0.1 eV for 29 (18%), by 1.12 eV at most, and only a higher one for 25. It found one for 1 of the 2 that had none.", "In 14 random cases with no spin in the narrower cells, VASP's r²SCAN+rVV10 gave the saddles' heights over their two ends within 0.008 eV of this program's on average (1.0% of their mean size), and 0.04 eV at worst."], "search": "The learned potential PET-MAD relaxed 112 starts, and then 64 changes to the lowest. Another learned potential relaxed the lowest again, with more starts. DFT relaxed 4 of the proposed structures.", "reaction": "3 HCl(g) + SiH4(g) → SiCl3* + 3.5 H2(g)", "its_energy_eV": {"covered": {"rev-vdW-DF2": -4.12, "r²SCAN+rVV10": -4.39, "optB88-vdW": -4.18, "RPBE": -2.83, "range": "1.56 eV, 40% of their mean size (0.27 eV without RPBE)", "signs": "agree"}, "clean": {"rev-vdW-DF2": -3.32, "r²SCAN+rVV10": -3.5, "optB88-vdW": -3.48, "RPBE": -2.31}}, "rise_from_the_clean_face_eV": {"rev-vdW-DF2": -0.8, "r²SCAN+rVV10": -0.89, "optB88-vdW": -0.7, "RPBE": -0.52, "range": "0.37 eV, 51% of their mean size (0.19 eV without RPBE)", "signs": "agree"}, "in_rev-vdW-DF2": {"bonded": "Cl to 1 Ni (×2); Si to 1 Ni", "bonded_on_the_clean_face": "Si to 1 Si", "bonds_to_the_slab_Å": {"Cl1–Ni(l)": [2.3], "Si2–Ni(l)": [2.2], "Cl3–Ni(l)": [2.3]}, "own_bonds_Å": {"Cl1–Si2": 2.21, "Si2–Cl3": 2.21, "Si2–Cl4": 2.08}, "bader_charge_e": -0.25, "bader_charges_e": {"Cl1": -0.66, "Si2": 1.78, "Cl3": -0.66, "Cl4": -0.72}, "work_function_eV": {"the_layer_alone": 4.96, "with_it": 5.25}, "wavenumbers_cm-1": "57 63 71 98 145 157 189 206 245 352 378 518", "structure_Å": "Cl1 0.00 0.00 2.82; Si2 1.64 -1.46 2.54; Cl3 3.27 0.00 2.82; Cl4 1.64 -2.39 4.40; Ni(l) -0.27 0.68 0.64; Ni(l) 1.63 -2.53 0.62; Ni(l) 3.52 0.68 0.64"}, "run_times": ["a search for a fragment's layers with the learned potential PET-MAD (135 atoms): 3,081 s on 16 vCPUs (AMD EPYC).", "anneals by molecular dynamics, and relaxations with a learned potential, and not DFT (126 atoms): 50 s on one shared H100.", "relaxations with a learned potential, and not DFT, 2 runs (126 to 130 atoms): 1 to 16 s each on one shared H100.", "rev-vdW-DF2 relaxation of a slab in our DFT code, 7 runs (126 to 130 atoms): 175 to 695 s each on 16 vCPUs (AMD EPYC, Intel Xeon).", "rev-vdW-DF2 single point on a slab in our DFT code, with a search for lower electronic states, 4 runs (126 to 130 atoms): 41 to 934 s each on 16 vCPUs (AMD EPYC, Intel Xeon).", "a search for a fragment's poses with the learned potential PET-MAD (130 atoms): 694 s on 16 vCPUs (Intel Xeon).", "r²SCAN+rVV10 single point on a slab in our DFT code, with a search for lower electronic states, 2 runs (126 to 130 atoms): 393 to 452 s each on 16 vCPUs (Intel Xeon).", "optB88-vdW single point on a slab in our DFT code, with a search for lower electronic states, 2 runs (126 to 130 atoms): 110 to 123 s each on 16 vCPUs (Intel Xeon).", "RPBE single point on a slab in our DFT code, with a search for lower electronic states, 2 runs (126 to 130 atoms): 60 to 135 s each on 16 vCPUs (AMD EPYC, Intel Xeon).", "r²SCAN+rVV10 single point on a slab in our DFT code, with a search for lower electronic states, 2 runs (126 to 130 atoms): 729 to 933 s each on 32 vCPUs (Intel Xeon).", "rev-vdW-DF2 force constants of an adsorbate by finite differences in our DFT code (130 atoms): 850 s on 16 vCPUs (AMD EPYC)."]}